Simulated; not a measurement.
{"formula": "K2LiLuCl6", "space_group": "Fm-3m", "property": "orbital make-up of the electronic states", "method": {"name": "r²SCAN+rVV10, with Löwdin's projections of the states", "program": "our DFT code", "known_error": "In our tests on 61 crystals, our DFT code and VASP agreed within 0.05 eV on a centre and 1 point on a share nine times in ten, but another choice of orbitals often changes a share by 10 to 60% of itself, and typically moves a centre by 0.1 eV, or by 0.3 for an early metal's d and 0.7 for a metal's p."}, "notes": ["Our DFT code projects the states on free atoms' orbitals, made orthogonal by Löwdin's method, and our own script averages over energy, so counts and shares are approximate.", "A shell's centre is the mean energy of the middle 80% of its filled states, over all its element's atoms, and its marks are the means around their 10% and 90% points. Its count includes its share of the bonds, so a formally empty shell has one too.", "Energies are from the valence-band top, and states are counted down to −12 eV, or −17 for K 3p, Lu 5d and Cl 3p. A shell may have gaps between its marks, so its centre is a mean and needn't be a level. Weight in a distant band can pull a mark far out, and the centre too.", "The shares of the highest filled and the lowest empty state are means over any states that are degenerate with them. Those within 0.3 eV can differ, since a flatter band nearby can outweigh that state.", "The rest of the states lies in shells that aren't named, such as most elements' outer s, or in no orbital, as between the atoms. Most metals' empty p shells aren't projected on, so their neighbours' counts and shares take in part of that weight.", "The d shell of Lu is wide enough to take in part of the neighbours' states, so its weight in the filled states can be too high.", "r²SCAN puts Lu's filled 4f levels too high, so their centre is too shallow.", "These states are calculated without spin–orbit coupling, which would split Lu 4f.", "The remaining notes are on the crystal's structure and ground state.", "The gap of a halide in r²SCAN+rVV10 is typically 25 to 35% too narrow, by our tests."], "structure": {"cell": {"a": 10.083}, "sites": [["K", "8c", 0.25, 0.25, 0.25], ["Li", "4a", 0, 0, 0], ["Lu", "4b", 0.5, 0.5, 0.5], ["Cl", "24e", 0.2471, 0, 0]], "relaxed_in": "r²SCAN+rVV10", "starting_structure": "a calculated one from the Materials Project"}, "values": {"filled_shells": {"K 3p": {"electrons_per_atom": 6.0, "centre_eV": -11.7, "lower_mark_eV": -11.7, "upper_mark_eV": -11.7}, "Lu 5d": {"electrons_per_atom": 1.8, "centre_eV": null, "lower_mark_eV": null, "upper_mark_eV": -1.3}, "Lu 4f": {"electrons_per_atom": 14.0, "centre_eV": -2.5, "lower_mark_eV": -2.6, "upper_mark_eV": -2.2}, "Cl 3p": {"electrons_per_atom": 5.6, "centre_eV": -1.33, "lower_mark_eV": -2.6, "upper_mark_eV": -0.3}}, "shares_within_0.3_eV_of_the_valence_band_top_percent": {"Cl 3p": 98, "Lu 4f": 1, "the rest": 1}, "shares_within_0.3_eV_of_the_conduction_band_bottom_percent": {"Lu 5d": 71, "Cl 3p": 10, "the rest": 19}, "shares_of_the_highest_filled_state_percent": {"Cl 3p": 100}, "shares_of_the_lowest_empty_state_percent": {"Lu 5d": 71, "Cl 3p": 11, "the rest": 18}}, "ground_state": {"method": "r²SCAN+rVV10", "program": "our DFT code", "energy_above_hull_meV_per_atom": 22, "magnetic_order": "none"}, "notes_on_the_results": {"notes": ["Part of Lu 5d lies far down, among the s bands, which pull its lower mark down to −13.5 eV, and can pull its centre too, which comes out at −3.97 eV, so neither is given as a value.", "The highest energy at which K 3p holds most of the states is −11.67 eV, and the next band begins 8.00 eV above that."]}, "run_times": {"this_property": ["Our DFT code, r²SCAN+rVV10 single point with density of states (10 atoms, 5×5×5 k-mesh, 10×10×10 k-mesh for the density of states): 11 s on 16 vCPUs (Intel Xeon)."]}}